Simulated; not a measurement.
{"formula": "TaRh2Pt", "space_group": "P4/mmm", "property": "Bader charges", "method": {"name": "r²SCAN, with Bader's analysis of the density", "program": "our DFT code", "known_error": "In our tests on over 100 crystals, our DFT code's and VASP's mean charges of an element differed by 0.01 e in the median, and by about 0.3 e at most, in perchlorates, where our DFT code's match a calculation with all the electrons."}, "notes": ["A Bader charge is not an oxidation state: in a salt it's usually smaller, and in an alloy it also counts how the atoms share the space.", "Our own script averages the atoms' charges, and gives any maximum of the density on a bond between two like atoms of a non-metal or metalloid to those atoms.", "Electrons between the atoms, as in an electride, count as an atom's unless the density has a maximum there.", "The values leave out spin–orbit coupling."], "structure": {"cell": {"a": 3.927, "c": 3.832}, "sites": [["Ta", "1a", 0, 0, 0], ["Rh", "2e", 0, 0.5, 0.5], ["Pt", "1c", 0.5, 0.5, 0]], "relaxed_in": "r²SCAN", "starting_structure": "a calculated one from the Open Quantum Materials Database"}, "values": {"mean_charges_e": {"Ta": 1.69, "Rh": -0.41, "Pt": -0.86}, "mean_basin_volumes_Å3": {"Ta": 12.0, "Rh": 14.9, "Pt": 17.2}}, "ground_state": {"method": "r²SCAN", "program": "our DFT code", "energy_above_hull_meV_per_atom": 0, "magnetic_order": "none"}, "run_times": {"this_property": ["Our DFT code, r²SCAN single point with Bader charges (4 atoms, 3,528 k-points): 15 s on 4 vCPUs (AMD EPYC)."]}}